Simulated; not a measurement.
{"formula": "MgCdSe2", "space_group": "P-4m2", "property": "band gap", "method": {"name": "HSE06, without phonons or spin–orbit coupling, but for the values that name the coupling", "program": "dft", "known_error": "In our tests on 150 semiconductors to which it gave 1 to 4 eV, HSE06 missed the measured gap by 0.3 eV on average, and was up to about 1 eV too narrow in ionic ones."}, "notes": ["The change that spin–orbit coupling makes to the gap is from HSE06 made self-consistent with it.", "In our tests on 16 gaps under 4 eV, HSE06 with the coupling was 0.2 eV narrower than measured on average, and it can be 1 eV narrower in an ionic crystal."], "values": {"band_gap_eV": 2.49, "gap_type": "direct", "valence_top_at": "Γ", "conduction_bottom_at": "Γ", "least_direct_gap_eV": 2.49, "band_gap_with_spin_orbit_eV": 2.36, "least_direct_gap_with_spin_orbit_eV": 2.36}, "structure": {"cell": {"a": 4.259, "c": 5.991}, "sites": [["Mg", "1a", 0, 0, 0], ["Cd", "1c", 0.5, 0.5, 0.5], ["Se", "2g", 0, 0.5, 0.2388]], "relaxed_in": "r²SCAN+rVV10", "starting_structure": "a calculated one, made by putting other elements into a structure from the Materials Project or the Crystallography Open Database and relaxing it with the learned potential PET-OMat"}, "ground_state": {"method": "r²SCAN+rVV10", "program": "dft", "energy_above_hull_meV_per_atom": 14, "band_gap_eV": 2.03, "magnetic_order": "none"}, "run_times": {"this_property": ["HSE06 single point (4 atoms, 108 k-points): 23 s on 16 vCPUs (AMD EPYC).", "r²SCAN+SOC single point with band energies (4 atoms, 64 k-points, with a search for the band edges): 12 s on 16 vCPUs (AMD EPYC).", "HSE06+SOC single point (4 atoms, 108 k-points): 41 s on 16 vCPUs (AMD EPYC).", "r²SCAN single point, 2 runs (4 atoms): 3 s (96 k-points) and 7 s (360 k-points) on 4 vCPUs (Intel Xeon).", "r²SCAN single point with band energies, 2 runs (4 atoms, 96 k-points): 4 s (bands at 3 k-points) and 7 s (bands at 78 k-points) on 4 vCPUs (Intel Xeon).", "Together these used 22 vCPU-minutes."]}}